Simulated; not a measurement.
{"material": "amorphous Zr₅₂Y₄₈ oxide", "family": "amorphous high-κ oxides", "design": {"base": "Y", "second": "Zr", "second_percent": 52, "third": null, "third_percent": 0, "fourth": null, "fourth_percent": 0, "nitrogen": 0}, "nominal_atomic_percent": {"O": 63.77, "Y": 17.39, "Zr": 18.84}, "method": "One cell of this glass, which learned potentials quenched from the melt and DFT then relaxed. One cell's values scatter about the glass's. Springs kept the hot anions from pairing. So fast a quench leaves more disorder than a real glass has, and the composition may really crystallise or unmix. VASP then calculated the cells in r²SCAN+rVV10 at one k-point, without spin. A cell counts as relaxed if no force is over 0.15 eV/Å. A learned potential proposes how the ions follow a strain or a field, and directions in which it slides are pinned. That can leave one cell's modulus a fifth too high. The moduli are Voigt's averages, an upper bound. Neighbours are counted within 1.32 times the cation's usual distance to its three nearest anions, and their means are over the cations. The mean bond length averages each kind of bond's median. The formation energy is from the elements' crystals and molecules, whose runs had their own cutoff and k-meshes, with no correction. The electrons' responses are plain r²SCAN's. The spectrum is of independent electrons on a finer mesh, with the empty bands raised by HSE06's shift. Tauc's line is fitted where α is 30,000 to 200,000 per cm, and no gap is given where it ends well below the cells' lowest transitions. The index is at 633 nm, from ε∞ in a finite field, with that spectrum's dispersion.", "check_against_measurements": {"summary": "Against measurements on dense films and bulk glasses of oxides and oxynitrides, this method's mean error, and its root-mean-square error in a change, were: density 1% low and 5% (45 cases); Young's modulus 18% low and 21% (29 cases); index 1% high and 3% (34 cases); dielectric constant κ 3% low and 37% (76 cases); Tauc gap 13% low and 23% (31 cases, and 1 with no value). Over amorphous materials of all sorts, they were 1% high and 2% for 50 bond lengths, and 1% high and 13% for 53 coordination numbers. No formation energy or thermal conductivity was compared.", "properties": {"density": {"bar": "met", "least_change_taken_as_resolved": "12%"}, "Young's modulus": {"bar": "missed, with an error in a change of 21% (23% among films), against a bar of 11% and 64% for predicting no change", "least_change_taken_as_resolved": "26%"}, "refractive index": {"bar": "missed, with an error in a change of 4.1% among films, against a bar of 3.5% and 19% for predicting no change", "least_change_taken_as_resolved": "7%"}, "dielectric constant κ": {"bar": "missed, with an error in a change of 37% (45% among films), against a bar of 15% and 90% for predicting no change", "least_change_taken_as_resolved": "57%"}, "Tauc gap": {"bar": "missed, with an error in a change of 23%, against a bar of 9% and 39% for predicting no change", "least_change_taken_as_resolved": "26%"}, "mean bond length": {"bar": "missed, with an error in a change of 2.7% among films, against a bar of 2% and 22% for predicting no change", "least_change_taken_as_resolved": "4%"}, "mean coordination number": {"bar": "missed, with an error in a change of 13% (15% among films), against a bar of 10% and 69% for predicting no change", "least_change_taken_as_resolved": "17%"}}}, "known_limit": "In the comparison with measurements, five of nine films with much La or Zr had a calculated κ of 1.6 to 1.8 times the measured one, though two of LaLuO₃ had a third too little. So a rise in κ that comes from adding either may not be real.", "atoms_in_the_cell": {"O": 65, "Y": 18, "Zr": 19}, "density_g_per_cm3": 5.355, "youngs_modulus_gpa": 134.818, "mean_coordination": 6.486, "mean_bond_length_angstrom": 2.217, "formation_energy_ev_per_atom": -3.747, "bulk_modulus_gpa": 116.878, "shear_modulus_gpa": 51.546, "failures": [], "structure_from_the_learned_potential": {"cubic_cell_side_angstrom": 11.046, "positions_angstrom": {"O": [[9.916, 7.176, 2.869], [9.814, 9.48, 1.153], [9.921, 0.733, 10.163], [2.317, 7.514, 7.692], [1.908, 3.583, 6.738], [1.868, 1.419, 8.582], [8.686, 5.321, 1.073], [0.499, 2.241, 4.961], [9.07, 9.15, 4.85], [5.623, 1.212, 4.064], [7.595, 9.228, 2.55], [10.935, 5.522, 8.423], [6.335, 3.51, 2.379], [10.342, 3.45, 10.287], [6.189, 0.033, 7.026], [5.253, 7.024, 4.412], [10.689, 1.923, 7.688], [3.496, 3.916, 3.696], [2.269, 5.252, 9.375], [1.764, 10.455, 10.044], [10.97, 6.889, 0.022], [1.325, 10.537, 6.976], [5.238, 3.644, 7.758], [6.619, 6.827, 10.949], [6.595, 6.009, 7.746], [1.948, 1.983, 2.423], [4.424, 5.89, 1.682], [9.041, 1.0, 2.05], [8.768, 6.819, 9.235], [1.608, 8.631, 2.074], [3.965, 1.51, 6.756], [0.256, 10.34, 3.9], [1.628, 5.282, 2.104], [9.646, 10.638, 7.142], [6.473, 0.639, 1.706], [1.7, 2.811, 10.866], [3.802, 9.698, 3.889], [3.476, 5.726, 6.167], [10.576, 3.484, 2.424], [0.097, 8.92, 9.258], [4.65, 5.377, 10.3], [7.172, 6.245, 2.843], [5.18, 8.821, 1.274], [6.266, 9.746, 4.764], [4.372, 2.897, 0.445], [8.198, 5.957, 5.446], [8.438, 0.588, 4.604], [3.795, 0.165, 1.772], [9.074, 4.249, 7.146], [10.658, 7.284, 6.602], [8.379, 3.272, 4.325], [0.964, 0.003, 1.255], [2.785, 0.812, 4.705], [4.015, 9.496, 6.666], [1.523, 7.612, 4.735], [4.925, 7.932, 9.149], [7.06, 1.403, 9.742], [5.876, 4.249, 5.067], [7.66, 9.174, 10.315], [2.58, 7.892, 10.533], [7.47, 2.285, 7.13], [4.451, 0.279, 9.317], [0.259, 5.221, 4.412], [7.861, 4.236, 9.779], [7.726, 8.38, 7.101]], "Y": [[4.325, 2.223, 2.497], [0.041, 9.205, 5.811], [6.402, 4.525, 0.263], [10.971, 1.971, 0.926], [7.994, 0.015, 0.145], [3.966, 3.586, 5.846], [4.295, 5.85, 8.26], [3.275, 9.446, 8.68], [8.329, 7.672, 1.122], [1.033, 3.457, 8.856], [3.046, 1.09, 10.782], [3.578, 7.882, 5.368], [2.904, 4.559, 0.384], [9.541, 2.202, 5.807], [9.145, 5.069, 3.32], [7.337, 7.741, 4.476], [8.81, 2.465, 8.955], [1.247, 5.783, 6.292]], "Zr": [[5.563, 10.121, 2.659], [0.179, 0.011, 8.699], [0.833, 6.928, 2.919], [9.113, 6.34, 7.256], [1.769, 1.453, 6.45], [1.215, 3.581, 3.462], [9.584, 5.288, 10.396], [0.688, 9.217, 0.332], [5.647, 1.532, 8.265], [5.428, 5.352, 3.367], [7.43, 1.875, 3.216], [2.121, 10.807, 2.968], [4.581, 7.335, 0.189], [9.439, 10.249, 3.086], [7.891, 10.267, 6.251], [7.021, 4.294, 6.684], [4.627, 10.986, 5.503], [6.998, 7.845, 9.027], [1.058, 7.043, 9.26]]}}, "structure_relaxed_by_dft": {"cubic_cell_side_angstrom": 11.069, "positions_angstrom": {"O": [[9.934, 7.19, 2.874], [9.843, 9.498, 1.161], [9.944, 0.735, 10.186], [2.299, 7.546, 7.697], [1.92, 3.597, 6.759], [1.871, 1.425, 8.609], [8.699, 5.342, 1.081], [0.506, 2.257, 4.981], [9.087, 9.173, 4.857], [5.633, 1.25, 4.095], [7.614, 9.255, 2.563], [10.958, 5.536, 8.446], [6.363, 3.525, 2.38], [10.368, 3.458, 10.311], [6.208, 0.044, 7.034], [5.257, 7.051, 4.404], [10.72, 1.921, 7.706], [3.509, 3.927, 3.685], [2.279, 5.262, 9.381], [1.783, 10.469, 10.054], [10.995, 6.88, 0.017], [1.321, 10.561, 6.989], [5.253, 3.664, 7.746], [6.631, 6.837, 10.967], [6.638, 6.013, 7.76], [1.956, 1.977, 2.446], [4.433, 5.896, 1.667], [9.05, 1.006, 2.051], [8.786, 6.83, 9.263], [1.602, 8.641, 2.084], [3.975, 1.519, 6.781], [0.257, 10.363, 3.908], [1.626, 5.283, 2.11], [9.659, 10.662, 7.163], [6.477, 0.642, 1.738], [1.703, 2.82, 10.902], [3.803, 9.736, 3.903], [3.483, 5.738, 6.174], [10.586, 3.478, 2.441], [0.098, 8.938, 9.291], [4.663, 5.384, 10.312], [7.194, 6.267, 2.862], [5.183, 8.816, 1.295], [6.274, 9.776, 4.77], [4.383, 2.907, 0.438], [8.209, 5.957, 5.469], [8.464, 0.594, 4.617], [3.809, 0.167, 1.78], [9.113, 4.241, 7.158], [10.665, 7.289, 6.606], [8.372, 3.291, 4.374], [0.976, 0.009, 1.248], [2.799, 0.839, 4.72], [4.026, 9.524, 6.673], [1.523, 7.626, 4.749], [4.935, 7.934, 9.158], [7.077, 1.407, 9.761], [5.874, 4.285, 5.063], [7.659, 9.191, 10.346], [2.585, 7.897, 10.559], [7.488, 2.295, 7.15], [4.461, 0.284, 9.324], [0.268, 5.233, 4.416], [7.888, 4.243, 9.805], [7.73, 8.406, 7.119]], "Y": [[4.349, 2.223, 2.491], [0.04, 9.209, 5.821], [6.415, 4.53, 0.255], [10.99, 1.972, 0.925], [8.001, 0.017, 0.148], [3.973, 3.592, 5.837], [4.325, 5.837, 8.269], [3.293, 9.47, 8.685], [8.336, 7.69, 1.133], [1.036, 3.464, 8.879], [3.051, 1.089, 10.796], [3.582, 7.903, 5.38], [2.911, 4.575, 0.382], [9.571, 2.209, 5.824], [9.159, 5.077, 3.335], [7.349, 7.753, 4.502], [8.831, 2.472, 8.974], [1.249, 5.794, 6.308]], "Zr": [[5.566, 10.13, 2.667], [0.181, 0.0, 8.717], [0.831, 6.934, 2.929], [9.138, 6.324, 7.292], [1.775, 1.459, 6.471], [1.221, 3.589, 3.462], [9.609, 5.3, 10.431], [0.695, 9.24, 0.339], [5.664, 1.547, 8.267], [5.434, 5.37, 3.357], [7.444, 1.881, 3.238], [2.124, 10.843, 2.978], [4.591, 7.347, 0.174], [9.455, 10.271, 3.094], [7.904, 10.286, 6.263], [7.051, 4.305, 6.663], [4.639, 11.022, 5.512], [7.02, 7.854, 9.044], [1.068, 7.057, 9.291]]}}, "run_times": ["melt and quench on the learned potential PET-MAD-S 1.6 (with VASP's single points, to correct its pressure), 6 runs (97 to 102 atoms): 6,747 to 11,635 s each on 4 vCPUs (AMD EPYC).", "r²SCAN+rVV10 relaxation in VASP, 5 runs (102 atoms): 287 to 593 s each on 16 vCPUs (AMD EPYC, Intel Xeon).", "r²SCAN response to a field in VASP, 3 runs (102 atoms): 1,198 to 3,186 s each on 16 vCPUs (AMD EPYC, Intel Xeon).", "r²SCAN+rVV10 force constants in VASP, 3 runs (102 atoms): 545 to 573 s each on 16 vCPUs (AMD EPYC, Intel Xeon).", "r²SCAN+rVV10 elastic constants in VASP, 5 runs (102 atoms): 732 to 1,770 s each on 16 vCPUs (AMD EPYC, Intel Xeon).", "HSE06 levels in VASP, 3 runs (102 atoms): 425 to 452 s each on 16 vCPUs (AMD EPYC).", "r²SCAN optical spectrum in VASP, 3 runs (102 atoms): 1,062 to 1,167 s each on 16 vCPUs (AMD EPYC)."]}